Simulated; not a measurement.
{"formula": "AgCuSe", "space_group": "Cm", "property": "spin–orbit splittings at the band edges", "method": {"name": "r²SCAN with spin–orbit coupling", "program": "dft", "known_error": "In our tests on 11 semiconductors with no atom heavier than tellurium, r²SCAN's split-off energies were typically 5% under the measured ones (in Carrier and Wei, arXiv:cond-mat/0403409), while its gaps are usually too narrow, and its spin splittings have had only one test against measurement (Sakano et al., arXiv:1205.3005)."}, "notes": ["The bands, and so the gap, were made self-consistent with spin–orbit coupling, with no atom moved.", "Coordinates of k are in the reciprocal axes of the conventional cell.", "The remaining notes are on the crystal's structure and ground state.", "r²SCAN puts Cu's and Ag's filled d levels too high, so such a compound's gap is typically 0.6 to 1.1 eV too narrow, and can close."], "values": {"r²SCAN_gap_without_the_coupling_eV": 0.43, "r²SCAN_gap_with_the_coupling_eV": 0.41, "valence_top_at": "near k = (0.28, 0, 0.06)", "conduction_bottom_at": "near k = (0.08, 0, −0.02)", "valence_spin_splitting_meV": 21, "conduction_spin_splitting_meV": 4}, "structure": {"cell": {"a": 8.463, "b": 4.22, "c": 6.868, "beta": 95.75}, "sites": [["Ag", "2a", 0, 0, 0], ["Ag", "2a", 0.4371, 0, 0.6713], ["Cu", "2a", 0.2141, 0, 0.3463], ["Cu", "2a", 0.5085, 0, 0.2653], ["Se", "2a", 0.3111, 0, 0.0079], ["Se", "2a", 0.7041, 0, 0.5185]], "relaxed_in": "r²SCAN", "starting_structure": "a calculated one from the Alexandria database"}, "ground_state": {"method": "r²SCAN", "program": "dft", "energy_above_hull_meV_per_atom": 49, "magnetic_order": "none"}, "notes_on_the_results": {"notes": ["Without the coupling, neither edge is a threefold level that lies clear of the other bands, so no split-off energy is given.", "Spins at the valence edge: the band's two branches lie 21 meV apart, with their spins along [0 1 0]. The edge is a valley away from the k-points at which time reversal makes them meet, so it has no linear coefficient. Of such points the band comes nearest to the edge at Γ, 79 meV lower, near which its branches part by 2αk, with α of 0.17 eV Å across [0 0 1] and next to nothing along it.", "Spins at the conduction edge: the band's two branches lie 3.6 meV apart. The edge lies 0.063 Å⁻¹ from Γ, where time reversal makes them meet, and 26 meV lower than the band there. That is more than the splitting, so the edge has been moved by something else, and no linear coefficient describes it. Close to Γ the band's branches part by 2αk, with α of 0.09 eV Å along [0 1 0] and next to nothing across it, which doesn't count as the edge's.", "The remaining notes are on the crystal's structure and ground state.", "Another structure of this formula, one from Alexandria in space group C2/m, lies 41 meV per atom below the crystal."]}, "run_times": {"this_property": ["r²SCAN+SOC single point with band energies (6 atoms, 128 k-points, with a search for the band edges over many further k-points): 23 s on 16 vCPUs (AMD EPYC)."]}}